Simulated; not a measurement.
{"formula": "Ti12RhGa3", "space_group": "P4/mmm", "property": "relaxed structure and formation energy", "method": {"name": "r²SCAN", "program": "dft", "known_error": "On alloys and other crystals with few anions or none in our tests, it missed measured formation enthalpies by 0.05 eV per atom and volumes by 1.5% on average. Its competing phases and elements may have used any of our builds. Put on one zero, their energies agreed within 0.13 meV per atom in nine of ten, but about one magnetic run in fifty ended in another state."}, "notes": ["A learned potential took the relaxation's first steps, and DFT finished it. No distortion of lower symmetry was looked for, except any that an order of spins or orbitals brings, so the crystal may be unstable against one.", "The hull is built from a list of measured and predicted phases of these elements, in the same method. Most of those were relaxed by a learned potential and then loosely by DFT, which in a few left the potential's cell as it was.", "In our tests the cohesive energies of 22 transition metals missed by 0.4 eV per atom on average, and a compound carries its elements' errors in proportion.", "The states at the Fermi level are averaged over about 0.1 eV.", "A label such as Ti1 counts that element's sites, in the structure's order.", "The formation energy is relative to ω-Ti (lower in r²SCAN than its usual form), fcc Rh and α-Ga.", "Our list of phases has no other structure of this formula, so none was compared."], "caution": "Some of these results are doubtful; see the notes after them.", "values": {"formation_energy_eV_per_atom": -0.319, "energy_above_hull_meV_per_atom": 65, "cohesive_energy_eV_per_atom": 4.7, "band_gap_eV": 0.0, "states_at_fermi_level_per_eV_per_atom": 0.94, "unenhanced_sommerfeld_coefficient_mJ_per_K2_per_mol_of_atoms": 2.22, "density_g_per_cm3": 5.71, "volume_Å3_per_atom": 16.1, "magnetic_order": "antiferromagnetic", "kind_of_order_is_decided_in_this_method": true, "net_moment_μB_per_formula_unit": 0.0, "dimensions_of_bonding": 3, "is_polar": false, "nearest_neighbours_Å": {"Ti–Ga": 2.79, "Ti–Rh": 2.79, "Ti–Ti": 2.79}, "neighbours": {"Ti1": "4 Rh at 2.79 Å and 8 Ti at 2.88 Å [cuboctahedron]", "Ti2 and Ti3": "4 Ga at 2.79 Å and 8 Ti at 2.84 to 2.87 Å [cuboctahedron]", "Ti4": "8 Ti (4 at 2.79, 2 at 2.84 and 2 at 2.88 Å), 2 Ga at 2.84 Å and 2 Rh at 2.88 Å [cuboctahedron]", "Ti5": "8 Ti (4 at 2.79, 2 at 2.84 and 2 at 2.87 Å) and 4 Ga (2 at 2.84 and 2 at 2.88 Å) [cuboctahedron]", "Rh": "12 Ti (4 at 2.79 and 8 at 2.88 Å) [cuboctahedron]", "Ga1 and Ga2": "12 Ti at 2.79 to 2.88 Å [cuboctahedron]"}, "shortest_distances_of_other_pairs_Å": {"Rh–Rh": 3.95, "Ga–Ga": 3.95}, "lowest_mixture_of_other_formulas": [{"formula": "Ti3Ga", "space_group": "P6_3/mmc", "share_of_atoms": 0.75, "formation_energy_eV_per_atom": -0.346, "structure_is_from": "the Materials Project"}, {"formula": "Ti2Rh", "space_group": "I4/mmm", "share_of_atoms": 0.188, "formation_energy_eV_per_atom": -0.667, "structure_is_from": "the Materials Project"}, {"formula": "Ti", "share_of_atoms": 0.062}], "energy_above_that_mixture_meV_per_atom": 65}, "structure": {"cell": {"a": 3.946, "c": 16.547}, "sites": [["Ti", "1a", 0, 0, 0], ["Ti", "1b", 0, 0, 0.5], ["Ti", "2g", 0, 0, 0.2502], ["Ti", "4i", 0, 0.5, 0.1267], ["Ti", "4i", 0, 0.5, 0.3764], ["Rh", "1c", 0.5, 0.5, 0], ["Ga", "1d", 0.5, 0.5, 0.5], ["Ga", "2h", 0.5, 0.5, 0.2498]], "relaxed_in": "r²SCAN", "before_relaxation": {"source": "a calculated one from the Alexandria database", "space_group": "P4/mmm", "cell": {"a": 3.973, "c": 16.385}, "sites": [["Ti", "1a", 0, 0, 0], ["Ti", "1b", 0, 0, 0.5], ["Ti", "2g", 0, 0, 0.2509], ["Ti", "4i", 0, 0.5, 0.1273], ["Ti", "4i", 0, 0.5, 0.3768], ["Rh", "1c", 0.5, 0.5, 0], ["Ga", "1d", 0.5, 0.5, 0.5], ["Ga", "2h", 0.5, 0.5, 0.2501]]}}, "notes_on_the_results": {"notes": ["DFT often gives a metal weak moments that the real one lacks, so this one's may not be real."]}, "run_times": {"relaxation_and_ground_state": ["The learned potential PET-MAD, first guess at the structure, which DFT may not use (16 atoms): 11 s on 4 vCPUs (AMD EPYC).", "r²SCAN single point, 3 runs (16 atoms): from 9 s (243 k-points, light settings) to 26 s (32 k-points, spin-polarised) on 4 vCPUs, summing to 47 s.", "r²SCAN single point, 18 runs (spin-polarised): from 11 s (16 atoms, 243 k-points, light settings) to 2.7 min (32 atoms, 100 k-points, light settings) on 16 vCPUs, summing to 19 min.", "r²SCAN relaxation, 4 runs (16 atoms, spin-polarised): from 23 s (196 k-points, 5 steps) to 56 s (196 k-points, 6 steps) on 16 vCPUs, summing to 2.4 min.", "r²SCAN single point with band energies (16 atoms, 864 k-points, bands at 111 k-points, spin-polarised): 2.0 min on 16 vCPUs (Intel Xeon).", "Together these used 6.3 vCPU-hours."]}}